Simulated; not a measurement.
{"formula": "Nb4GeC2Sb", "space_group": "P-6m2", "property": "optical response and colour of a metal", "method": {"name": "r²SCAN", "program": "dft", "known_error": "In our tests on 21 metals, its reflectance near 633 nm missed the measured one by 4 percentage points in the median, but by 19 to 28 in copper, TiN and AuAl₂, and in an earlier test by 38 in VN."}, "notes": ["The spectrum is that of independent particles, without local fields or spin–orbit coupling. The free electrons' damping isn't calculated, but taken as 0.1 eV. The transitions between bands are smeared by 0.1 eV, and their lifetimes, which would smooth peaks and dips, are left out.", "A reflectance is a flat surface's at normal incidence, and the colour is that of its mirror reflection in daylight. They and ε are means over polarisations. The film is free-standing and has that mean ε, and the sunlight is AM1.5G. The sphere is far smaller than the wavelength, and a value for a range is a mean over photon energy.", "The lowest plasmon is taken as the first energy at which ε₁ rises through zero with an ε₂ under 2, or under 5 if that zero is sharp. The strongest peak of energy loss can lie far higher. Over 8 eV ε₁ often grazes zero, so the plasmon can be many eV wide, and another zero could have counted. Its energy hasn't been tested against measurement."], "values": {"unscreened_plasma_energy_of_free_electrons_eV": 4.68, "least_unscreened_plasma_energy_over_polarisations_eV": 4.53, "polarisation_of_plasmon_and_onset": "none, as they are those of the mean ε", "lowest_plasmon_eV": 20.57, "interband_onset_eV": null, "reflectance_percent": {"450 nm": 52, "550 nm": 49, "633 nm": 56, "650 nm": 56}, "permittivity_at_633_nm": {"ε1": -0.86, "ε2": 22}, "interband_ε2": {"0.5 eV": 40, "0.75 eV": 34, "1 eV": 30, "1.25 eV": 36, "1.5 eV": 32, "2 eV": 21, "3 eV": 16, "5 eV": 11}, "plasmonic_quality_−ε1/ε2_at_633_nm": 0.04, "colour_CIELAB": {"L*": 77, "a*": 3, "b*": 0, "C*": 3}, "sunlight_absorbed_by_an_opaque_piece_percent": 42, "daylight_through_a_10_nm_film_percent": 24, "width_of_hyperbolic_range_eV": 0.0, "absorption_of_a_small_sphere_in_water_um2_per_um3": {"400 to 700 nm": 13, "700 to 1350 nm": 4.5}, "mean_interband_ε2_from_800_to_2500_nm": 34}, "structure": {"cell": {"a": 3.318, "c": 12.705}, "sites": [["Nb", "2g", 0, 0, 0.3289], ["Nb", "2h", "1/3", "2/3", 0.1514], ["Ge", "1a", 0, 0, 0], ["C", "2i", "2/3", "1/3", 0.2415], ["Sb", "1d", "1/3", "2/3", 0.5]], "relaxed_in": "r²SCAN", "starting_structure": "a calculated one from the Open Quantum Materials Database"}, "ground_state": {"method": "r²SCAN", "program": "dft", "energy_above_hull_meV_per_atom": 63, "magnetic_order": "none"}, "notes_on_the_results": {"notes": ["The free electrons' plasma energy is 4.68 eV (4.5 across c and 5.0 along c). The mean ε₁ first rises through zero at 0.98 eV, but with an ε₂ of 33 that is too damped to count as a plasmon. The lowest zero that is sharp, or has little loss, is the plasmon at 20.57 eV.", "Up to 8 eV, the mean ε₂ of the transitions between bands has a local peak of 39 at 1.3 eV. It is already over 1 at 0.3 eV, the lowest energy that is looked at, so no onset is given. A clear window, in which it stays under 1 just above the plasmon, is looked for only where the plasmon lies under 5 eV.", "At 633 nm, by axis, ε is 2.8 + 20i across c and −8.1 + 26i along c. Depending on the polarisation, it reflects 52% across c and 64% along c, a contrast of 13 points by the unrounded values.", "The absorption of a small sphere of it in water has no strong, clear peak between 0.5 and 5 eV, but rises to 45 μm² per μm³ by 5 eV. The sphere's plasmon needs ε₁ near −3.5 and a small ε₂.", "From 1.39 eV to 3.62 eV, ε₁ is negative for one polarisation and positive for another, and that is the widest of several such stretches. But to count as hyperbolic it has to be larger in size than ε₂ in both, and no such range is 0.05 eV wide. Within that stretch it comes nearest at 2.49 eV, where ε is 7.5 + 19i across c and −8.1 + 20i along c."]}, "run_times": {"this_property": ["r²SCAN single point with independent-particle optics (8 atoms, 676 k-points, 104 bands, k·p interpolation between the k-points): 85 s on 4 vCPUs (AMD EPYC)."]}}